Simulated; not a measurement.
{"formula": "Ag8In2Sn", "space_group": "C2/m", "property": "Mössbauer parameters", "of": {"nucleus": "119Sn"}, "method": {"name": "r²SCAN", "program": "dft", "known_error": "In our tests its isomer shifts missed 27 measured ones by 0.12 mm/s on average, and its splittings were typically a quarter off, and too large for tin(II)."}, "notes": ["The parameters are for atoms at rest. Velocities are for the γ ray of 23.87 keV.", "The isomer shift is against CaSnO₃ or SnO₂, from the density at the nucleus by a straight line that is fitted to the measured shifts of 27 sites. How well it ranks similar crystals hasn't been tested.", "Spin–orbit coupling is left out, which can move the gradients at and beside In and Sn. In our tests it moved some heavy elements' by next to nothing, and Bi's in Bi₂Se₃ by over half.", "The remaining notes are on the crystal's structure and ground state.", "r²SCAN puts grey tin, the reference for Sn, about 0.1 eV per atom too far below white tin, the metal (against the real difference in Mehl et al., arXiv:2010.07168). So a metal's formation energy can be about 0.1 eV too high for each Sn atom, as our fit to measured intermetallics also finds, with a wide scatter. That changes its energy above the hull only where elemental Sn is a competing phase."], "caution": "Some of these results are doubtful; see the notes after them.", "values": {"sites": {"Sn": {"isomer_shift_mm_per_s": 2.08, "quadrupole_splitting_mm_per_s": null}}}, "structure": {"cell": {"a": 15.023, "b": 4.277, "c": 6.672, "beta": 106.3}, "sites": [["Ag", "4i", 0.0895, 0, 0.454], ["Ag", "4i", 0.1805, 0, 0.9115], ["Ag", "4i", 0.3606, 0, 0.8134], ["Ag", "4i", 0.4572, 0, 0.2752], ["In", "4i", 0.2787, 0, 0.3541], ["Sn", "2a", 0, 0, 0]], "relaxed_in": "r²SCAN", "starting_structure": "a calculated one from the Alexandria database"}, "ground_state": {"method": "r²SCAN", "program": "dft", "energy_above_hull_meV_per_atom": 33, "magnetic_order": "none"}, "notes_on_the_results": {"notes": ["At Sn the quadrupole splitting comes out as 0.09 mm/s in size. That isn't given as a value, since a coarser mesh of k-points changes it by 0.06 mm/s."]}, "run_times": {"this_property": ["r²SCAN single point with electric field gradients, 2 runs (11 atoms): 13 s (450 k-points) and 26 s (1,024 k-points) on 16 vCPUs (AMD EPYC)."]}}